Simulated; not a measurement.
{"formula": "BiSbO3", "space_group": "R-3", "property": "orbital make-up of the electronic states", "method": {"name": "r²SCAN+rVV10, with Löwdin's projections of the states", "program": "our DFT code", "known_error": "In our tests on 61 crystals, our DFT code and VASP agreed within 0.05 eV on a centre and 1 point on a share nine times in ten, but another choice of orbitals often changes a share by 10 to 60% of itself, and typically moves a centre by 0.1 eV, or by 0.3 for an early metal's d and 0.7 for a metal's p."}, "notes": ["Our DFT code projects the states on free atoms' orbitals, made orthogonal by Löwdin's method, and our own script averages over energy, so counts and shares are approximate.", "A shell's centre is the mean energy of the middle 80% of its filled states, over all its element's atoms, and its marks are the means around their 10% and 90% points. Its count includes its share of the bonds, so a formally empty shell has one too.", "What a shell has below the lowest energy that is counted, as in the 2s bands of N, O and F, is left out, so its count can be short.", "Energies are from the valence-band top, and states are counted down to −12 eV, or −17 for Bi 6s and Sb 5s. A shell may have gaps between its marks, so its centre is a mean and needn't be a level. Weight in a distant band can pull a mark far out, and the centre too.", "The shares of the highest filled and the lowest empty state are means over any states that are degenerate with them. Those within 0.3 eV can differ, since a flatter band nearby can outweigh that state.", "The rest of the states lies in shells that aren't named, such as most elements' outer s, or in no orbital, as between the atoms.", "These states are calculated without spin–orbit coupling, which would split Bi 6p and Sb 5p.", "The remaining notes are on the crystal's structure and ground state.", "Without spin–orbit coupling, a wide gap in r²SCAN+rVV10 of an oxide of Bi is typically within about 10% of the measured edge of absorption.", "With spin–orbit coupling a gap in r²SCAN+rVV10 is usually too narrow, so it needn't be nearer the real one than the gap without."], "caution": "The crystal's structure or ground state is in some doubt; see the notes after the results.", "structure": {"cell": {"a": 6.346, "c": 13.432}, "sites": [["Bi", "6c", 0, 0, 0.1302], ["Sb", "6c", 0, 0, 0.3578], ["O", "18f", 0.0214, 0.2517, 0.7442]], "relaxed_in": "r²SCAN+rVV10", "starting_structure": "a calculated one from the Materials Project"}, "values": {"filled_shells": {"Bi 6s": {"electrons_per_atom": 1.8, "centre_eV": -9.13, "lower_mark_eV": -10.7, "upper_mark_eV": -1.7}, "Bi 6p": {"electrons_per_atom": 1.4, "centre_eV": -4.3, "lower_mark_eV": -6.2, "upper_mark_eV": -2.0}, "Sb 5s": {"electrons_per_atom": 1.6, "centre_eV": -6.47, "lower_mark_eV": -9.4, "upper_mark_eV": -0.6}, "Sb 5p": {"electrons_per_atom": 1.5, "centre_eV": -3.86, "lower_mark_eV": -5.6, "upper_mark_eV": -0.9}, "O 2p": {"electrons_per_atom": 5.0, "centre_eV": -3.24, "lower_mark_eV": -6.6, "upper_mark_eV": -1.1}}, "shares_within_0.3_eV_of_the_valence_band_top_percent": {"O 2p": 70, "Sb 5s": 16, "Sb 5p": 8, "Bi 6s": 4, "Bi 6p": 1, "the rest": 1}, "shares_within_0.3_eV_of_the_conduction_band_bottom_percent": {"Bi 6p": 43, "Sb 5p": 21, "O 2p": 17, "Bi 6s": 2, "Sb 5s": 1, "the rest": 16}, "shares_of_the_highest_filled_state_percent": {"O 2p": 74, "Sb 5s": 15, "Sb 5p": 6, "Bi 6s": 5, "the rest": 1}, "shares_of_the_lowest_empty_state_percent": {"Bi 6p": 55, "O 2p": 20, "Bi 6s": 9, "Sb 5s": 7, "the rest": 9}}, "ground_state": {"method": "r²SCAN+rVV10", "program": "our DFT code", "energy_above_hull_meV_per_atom": 137, "magnetic_order": "none"}, "notes_on_the_results": {"notes": ["The remaining notes are on the crystal's structure and ground state.", "Another structure of this formula, one built by analogy with a form of SbAsO₃, in space group Pnnm, lies 47 meV per atom below the crystal."]}, "run_times": {"this_property": ["Our DFT code, r²SCAN+rVV10 single point with density of states (10 atoms, 5×5×5 k-mesh, 11×11×11 k-mesh for the density of states): 17 s on 16 vCPUs (Intel Xeon)."]}}